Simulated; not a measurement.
{"formula": "Ga8SbAs7", "space_group": "F-43m", "property": "point defect", "of": {"defect": "Sb on As's site", "site": ["As", "4b", 0.5, 0.5, 0.5]}, "method": {"name": "r²SCAN supercell at one k-point, searched from several starting structures in PBEsol, corrected for its size, and set against HSE06's band edges, with the energies of the states that are stable or nearly so from a larger supercell of 128 atoms", "program": "VASP 6.6.1, with our DFT code for the band edges and the permittivity, and pydefect 0.10.1 for the correction", "known_error": "This sort of defect wasn't checked systematically, but donors' levels deeper than 0.1 eV were 0.4 eV from measured ones on average, and anion vacancies' 0.6 eV; formation energies were 0.5 eV off for Schottky and Frenkel pairs, nearly all in halides, and a like calculation of neutral oxygen vacancies was 0.8 eV off; those tests had no larger supercell."}, "notes": ["An electron that might trap itself beside it wasn't sought. Only the nearest neighbours are listed, so longer bonds may be left out. An element's sites are numbered in the order in which the structure lists them.", "The remaining notes are on the crystal's structure and ground state.", "With spin–orbit coupling a gap in r²SCAN is usually too narrow, so it needn't be nearer the real one than the gap without."], "caution": "The crystal's structure or ground state is in some doubt; see the notes after the results.", "values": {"host_band_gap_eV": 0.91, "stable_charges": [0], "transition_levels": [], "formation_energy_with_fermi_level_at_valence_band_top_eV": {"0": 0.13}, "formation_energy_with_fermi_level_in_mid_gap_eV": 0.13, "growth_for_these_energies": {"favours_the_defect": "most", "chemical_potentials_from_elements_at_0_K_eV": {"Sb": 0.0, "As": -0.44}, "in_equilibrium_with": ["the phases into which the crystal would decompose, in its place", "solid GaSb from the Materials Project"]}}, "structure": {"cell": {"a": 11.455}, "sites": [["Ga", "16e", 0.1295, 0.1295, 0.1295], ["Ga", "16e", 0.6247, 0.6247, 0.6247], ["Sb", "4a", 0, 0, 0], ["As", "4b", 0.5, 0.5, 0.5], ["As", "24g", 0.0001, 0.25, 0.25]], "relaxed_in": "r²SCAN", "starting_structure": "an ordered model of a disordered alloy, made by putting other elements into a structure from the Materials Project or the Crystallography Open Database and relaxing it with the learned potential PET-OMat"}, "ground_state": {"method": "r²SCAN", "program": "our DFT code", "energy_above_hull_meV_per_atom": 18, "magnetic_order": "none"}, "notes_on_the_results": {"notes": ["Charges from +2 to −2 were calculated, in a supercell of 64 atoms whose images lie 11.5 Å apart. There, at one mean-value k-point, away from Γ, VASP relaxed 30 defect structures with PBEsol, and then, with r²SCAN, the best at each charge that the defect held. A relaxation stops, often at its first step in the second functional, once it is predicted to gain under 4 meV more in the first or 8 meV in the second, and that gain is counted. One that runs out of steps may have up to 50 meV left. The size correction (after Kumagai and Oba) uses a static permittivity of 13.2, from our DFT code's perturbation theory with r²SCAN. That functional gives this crystal a direct gap of only 0.55 eV, so the permittivity is a rough one, from a coarse k-mesh that avoids the points of high symmetry. Each of two sites of As had its own search through the charges. The numbers here are for the site As1, on which the defect costs least in r²SCAN, to within 0.1 eV, in mid-gap.", "Aligned by the mean electrostatic potential, HSE06's valence-band top lies 0.16 eV below r²SCAN's, and its conduction-band bottom 0.23 eV above r²SCAN's, whose gap is 0.53 eV with the supercell's settings. These values leave out spin–orbit coupling, which narrows the ground state's gap by 0.14 eV. Unless it is said below, a deep level stays put while those edges move, so its depth changes by that edge's shift.", "With r²SCAN, VASP also relaxed the states that are stable or nearly so in a larger supercell, of 128 atoms whose images lie 16.2 Å apart, and corrected them likewise. That changed their energies by 0.00 eV at 0. The results include those changes, while the structures and any other state's energy are the first cell's. Counting from the valence-band top, the first cell alone gave no level in the gap.", "The defect is neutral at every Fermi level, with no level in the gap.", "At a charge of 0, it has 4 Ga at 2.60 Å, where As had 4 Ga at 2.47 Å.", "These energies put the crystal 18 meV per atom above its competing phases of other formulas, which is within the functional's error, so it is taken as level with them, which narrows the chemical potentials' range or fixes them.", "The levels on the other site are only for information, and are from r²SCAN's energies in the first supercell, counted from HSE06's valence-band top. On As2 it costs 0.04 eV more in mid-gap, and has no level in the gap.", "The remaining notes are on the crystal's structure and ground state.", "Without spin–orbit coupling, a narrow gap in r²SCAN of a compound of Sb, Te, Hg or Tl can be too wide as well as too narrow."]}, "run_times": {"this_property": ["Our DFT code, r²SCAN single point (16 atoms, 3×3×3 k-mesh): 9 s on 4 vCPUs (Intel Xeon Platinum 8488C).", "Our DFT code, HSE06 single point (16 atoms, 4×4×4 k-mesh): 40 s on 16 vCPUs (AMD EPYC).", "Our DFT code, r²SCAN single point with band energies (16 atoms, 4×4×4 k-mesh, bands at 4 k-points): 15 s on 4 vCPUs (Intel Xeon 6975P-C).", "Our DFT code, r²SCAN DFPT permittivity and Born charges with their ground state (16 atoms, 3×3×3 k-mesh): 7.4 min on 4 vCPUs (Intel Xeon Platinum 8175M).", "Our DFT code, r²SCAN DFPT Γ-point phonons with their ground state (16 atoms, 3×3×3 k-mesh): 15 min on 16 vCPUs (AMD EPYC).", "pydefect, finite-size charge corrections, 28 runs: 2 to 3 s each on 4 vCPUs, summing to 70 s.", "Its runs, timed or not, include those on the perfect crystal, and any on an element, but not those behind its hull of competing phases."]}}